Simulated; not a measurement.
{"formula": "HfTiMoAl", "space_group": "F-43m", "property": "optical response and colour of a metal", "method": {"name": "r²SCAN", "program": "dft", "known_error": "In our tests on 21 metals, its reflectance near 633 nm missed the measured one by 4 percentage points in the median, but by 19 to 28 in copper, TiN and AuAl₂, and in an earlier test by 38 in VN."}, "notes": ["The spectrum is that of independent particles, without local fields or spin–orbit coupling. The free electrons' damping isn't calculated, but taken as 0.1 eV. The transitions between bands are smeared by 0.1 eV, and their lifetimes, which would smooth peaks and dips, are left out.", "A reflectance is a flat surface's at normal incidence, and the colour is that of its mirror reflection in daylight. They and ε are means over polarisations. The film is free-standing and has that mean ε, and the sunlight is AM1.5G. The sphere is far smaller than the wavelength, and a value for a range is a mean over photon energy. The dip is the lowest clear local minimum from 390 to 750 nm, and its place is only rough.", "The lowest plasmon is taken as the first energy at which ε₁ rises through zero with an ε₂ under 2, or under 5 if that zero is sharp. The strongest peak of energy loss can lie far higher. Over 8 eV ε₁ often grazes zero, so the plasmon can be many eV wide, and another zero could have counted. Its energy hasn't been tested against measurement."], "structure": {"cell": {"a": 6.509}, "sites": [["Hf", "4a", 0, 0, 0], ["Ti", "4b", 0.5, 0.5, 0.5], ["Mo", "4c", 0.25, 0.25, 0.25], ["Al", "4d", 0.75, 0.75, 0.75]], "relaxed_in": "r²SCAN", "starting_structure": "a calculated one from the Alexandria database"}, "values": {"unscreened_plasma_energy_of_free_electrons_eV": 3.56, "lowest_plasmon_eV": 17.9, "interband_onset_eV": null, "reflectance_percent": {"450 nm": 53, "550 nm": 49, "633 nm": 51, "650 nm": 52}, "permittivity_at_633_nm": {"ε1": 3.7, "ε2": 20}, "dip_in_reflectance": {"wavelength_nm": 550, "reflectance_percent": 49}, "interband_ε2": {"0.5 eV": 20, "0.75 eV": 21, "1 eV": 43, "1.25 eV": 49, "1.5 eV": 34, "2 eV": 20, "3 eV": 21, "5 eV": 9.3}, "colour_CIELAB": {"L*": 76, "a*": 1, "b*": -3, "C*": 3}, "sunlight_absorbed_by_an_opaque_piece_percent": 43, "daylight_through_a_10_nm_film_percent": 21, "absorption_of_a_small_sphere_in_water_um2_per_um3": {"400 to 700 nm": 11, "700 to 1350 nm": 3.7}, "mean_interband_ε2_from_800_to_2500_nm": 36}, "ground_state": {"method": "r²SCAN", "program": "dft", "energy_above_hull_meV_per_atom": 59, "magnetic_order": "none"}, "notes_on_the_results": {"notes": ["The mean ε₁ first rises through zero at 0.51 eV, but with an ε₂ of 30 that is too damped to count as a plasmon. The lowest zero that is sharp, or has little loss, is the plasmon at 17.90 eV.", "Up to 8 eV, the mean ε₂ of the transitions between bands has a local peak of 49 at 1.2 eV. It is already over 1 at 0.3 eV, the lowest energy that is looked at, so no onset is given. A clear window, in which it stays under 1 just above the plasmon, is looked for only where the plasmon lies under 5 eV.", "The absorption of a small sphere of it in water has no strong, clear peak between 0.5 and 5 eV, but rises to 57 μm² per μm³ by 5 eV. The sphere's plasmon needs ε₁ near −3.5 and a small ε₂."]}, "run_times": {"this_property": ["r²SCAN single point with independent-particle optics (4 atoms, 1,024 k-points, 65 bands, k·p interpolation between the k-points): 38 s on 4 vCPUs (Intel Xeon)."]}}